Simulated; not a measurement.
{"material": "amorphous Ca₀.₆Al₀.₄O₁.₂ on GaN", "family": "amorphous insulators on GaN and silicon carbide", "design": {"channel": "GaN", "host": "Ca", "guest": "Al", "share": 0.4, "nitrogen": 0}, "what": "one periodic stack of amorphous Ca₀.₆Al₀.₄O₁.₂ and GaN(0001), with two interfaces", "formula": "Al22Ca33Ga120H18N120O75", "method": "Quenched from the melt with the learned potential PET-MAD, and partly relaxed in r²SCAN with the channel's inner planes held. The barriers use this stack's line-up, HSE06 edges for the channel, and dielectric-dependent PBE0 edges for the vibrating glass. The channel is two mirrored halves, whose backs are capped with hydrogen and face each other across a gap.", "check_against_measurements": {"summary": "Barriers for holes were compared with 18 photoemission values from three groups, mostly of simple oxides on GaN. A change of insulator within one group's values was 0.63 eV off, against 1.03 eV for predicting no change, but among the metal oxides alone it was hardly better than predicting no change. Barriers for electrons failed the same check (1.6 eV off, no better than no change), and oxynitrides, the interface's own dipole and the other properties are unchecked.", "properties": {"barrier for holes": {"bar": "missed, with an error in a change of 0.63 eV, where 0.5 was allowed and predicting no change gives 1.03", "least_change_taken_as_resolved": "0.65 eV"}}, "failed": {"barrier for electrons": "an error in a change of 1.63 eV, against a bar of 0.50 and 1.60 for predicting no change"}}, "known_limit": "Against 12 measured cases on GaN and SiC, ten of this method's conduction edges were within about 0.8 eV, as often high as low. MgO's was about 3 eV too low, and that of an oxide of Al and Ti 1.5 eV too high. So a change in the barrier for electrons between insulators was no better than predicting none.", "caveats": ["By our own rule, a cell is partly crystallised if its cations' strongest Bragg peak is over half a perfect crystal's. Glassy ones have 0.15 to 0.4 of it, and some lie between.", "The hybrid's gaps of these glasses can miss those of real films by about 2 eV either way. Silica's is 9.9 eV against a measured 8.9 (Afanas'ev and Stesmans, 2000), and MgO's barriers on GaN are 2.3 eV for holes and 0.1 for electrons, against a measured 1.2 and 2.8 (Supardan and colleagues, 2019)."], "quench_ps": 13.8, "partly_crystallised": false, "strongest_bragg_peak_of_the_cations": 0.167, "barriers_ev": {"electrons": 1.55, "holes": 1.291}, "r2scan_gap_at_one_k_point_ev": 1.71, "largest_force_left_ev_angstrom": 0.094, "structure_from_learned_potential": {"lattice_angstrom": [[9.567, 5.524, 0.0], [-9.567, 5.524, 0.0], [0.0, 0.0, 49.333]], "sites_fractional": [["Ga", 0.9998, 0.4951, 0.5676], ["Ga", 0.166, 0.8308, 0.5651], ["Ga", 0.9969, 0.9933, 0.5705], ["Ga", 0.162, 0.3319, 0.5711], ["Ga", 0.3317, 0.666, 0.5671], ["Ga", 0.3283, 0.1622, 0.5678], ["Ga", 0.4917, 0.4918, 0.569], ["Ga", 0.666, 0.8356, 0.5723], ["Ga", 0.4987, 0.9988, 0.5694], ["Ga", 0.6628, 0.3299, 0.567], ["Ga", 0.83, 0.6602, 0.5668], ["Ga", 0.8322, 0.1568, 0.5724], ["N", 0.163, 0.6624, 0.5542], ["N", 0.3334, 0.9991, 0.5548], ["N", 0.1594, 0.1629, 0.5568], ["N", 0.3278, 0.4962, 0.5558], ["N", 0.5026, 0.834, 0.5561], ["N", 0.4959, 0.3294, 0.5548], ["N", 0.6617, 0.6637, 0.558], ["N", 0.8323, 0.9934, 0.5566], ["N", 0.668, 0.1628, 0.557], ["N", 0.8319, 0.4962, 0.5546], ["N", 0.9964, 0.8293, 0.5554], ["N", 0.9957, 0.3251, 0.5566], ["Ga", 0.166, 0.6655, 0.5152], ["Ga", 0.3345, 0.0008, 0.5155], ["Ga", 0.1649, 0.1663, 0.5168], ["Ga", 0.332, 0.4988, 0.5163], ["Ga", 0.5015, 0.834, 0.5165], ["Ga", 0.4995, 0.3331, 0.5157], ["Ga", 0.6653, 0.667, 0.517], ["Ga", 0.8331, 0.9992, 0.5171], ["Ga", 0.6677, 0.1656, 0.5168], ["Ga", 0.8335, 0.4995, 0.5155], ["Ga", 0.9993, 0.8337, 0.5157], ["Ga", 0.9993, 0.3311, 0.5168], ["N", 0.0, 0.5, 0.5031], ["N", 0.1667, 0.8333, 0.5031], ["N", 0.0, 0.0, 0.5031], ["N", 0.1667, 0.3333, 0.5031], ["N", 0.3333, 0.6667, 0.5031], ["N", 0.3333, 0.1667, 0.5031], ["N", 0.5, 0.5, 0.5031], ["N", 0.6667, 0.8333, 0.5031], ["N", 0.5, 0.0, 0.5031], ["N", 0.6667, 0.3333, 0.5031], ["N", 0.8333, 0.6667, 0.5031], ["N", 0.8333, 0.1667, 0.5031], ["Ga", 0.0, 0.5, 0.4634], ["Ga", 0.1667, 0.8333, 0.4634], ["Ga", 0.0, 0.0, 0.4634], ["Ga", 0.1667, 0.3333, 0.4634], ["Ga", 0.3333, 0.6667, 0.4634], ["Ga", 0.3333, 0.1667, 0.4634], ["Ga", 0.5, 0.5, 0.4634], ["Ga", 0.6667, 0.8333, 0.4634], ["Ga", 0.5, 0.0, 0.4634], ["Ga", 0.6667, 0.3333, 0.4634], ["Ga", 0.8333, 0.6667, 0.4634], ["Ga", 0.8333, 0.1667, 0.4634], ["N", 0.1667, 0.6667, 0.4505], ["N", 0.3333, 1.0, 0.4505], ["N", 0.1667, 0.1667, 0.4505], ["N", 0.3333, 0.5, 0.4505], ["N", 0.5, 0.8333, 0.4505], ["N", 0.5, 0.3333, 0.4505], ["N", 0.6667, 0.6667, 0.4505], ["N", 0.8333, 1.0, 0.4505], ["N", 0.6667, 0.1667, 0.4505], ["N", 0.8333, 0.5, 0.4505], ["N", 0.0, 0.8333, 0.4505], ["N", 1.0, 0.3333, 0.4505], ["Ga", 0.1667, 0.6667, 0.4108], ["Ga", 0.3333, 1.0, 0.4108], ["Ga", 0.1667, 0.1667, 0.4108], ["Ga", 0.3333, 0.5, 0.4108], ["Ga", 0.5, 0.8333, 0.4108], ["Ga", 0.5, 0.3333, 0.4108], ["Ga", 0.6667, 0.6667, 0.4108], ["Ga", 0.8333, 1.0, 0.4108], ["Ga", 0.6667, 0.1667, 0.4108], ["Ga", 0.8333, 0.5, 0.4108], ["Ga", 0.0, 0.8333, 0.4108], ["Ga", 1.0, 0.3333, 0.4108], ["N", 0.0, 0.5, 0.3978], ["N", 0.1667, 0.8333, 0.3978], ["N", 0.0, 0.0, 0.3978], ["N", 0.1667, 0.3333, 0.3978], ["N", 0.3333, 0.6667, 0.3978], ["N", 0.3333, 0.1667, 0.3978], ["N", 0.5, 0.5, 0.3978], ["N", 0.6667, 0.8333, 0.3978], ["N", 0.5, 0.0, 0.3978], ["N", 0.6667, 0.3333, 0.3978], ["N", 0.8333, 0.6667, 0.3978], ["N", 0.8333, 0.1667, 0.3978], ["Ga", 0.0, 0.5, 0.3582], ["Ga", 0.1667, 0.8333, 0.3582], ["Ga", 0.0, 0.0, 0.3582], ["Ga", 0.1667, 0.3333, 0.3582], ["Ga", 0.3333, 0.6667, 0.3582], ["Ga", 0.3333, 0.1667, 0.3582], ["Ga", 0.5, 0.5, 0.3582], ["Ga", 0.6667, 0.8333, 0.3582], ["Ga", 0.5, 0.0, 0.3582], ["Ga", 0.6667, 0.3333, 0.3582], ["Ga", 0.8333, 0.6667, 0.3582], ["Ga", 0.8333, 0.1667, 0.3582], ["N", 0.1667, 0.6667, 0.3452], ["N", 0.3333, 1.0, 0.3452], ["N", 0.1667, 0.1667, 0.3452], ["N", 0.3333, 0.5, 0.3452], ["N", 0.5, 0.8333, 0.3452], ["N", 0.5, 0.3333, 0.3452], ["N", 0.6667, 0.6667, 0.3452], ["N", 0.8333, 1.0, 0.3452], ["N", 0.6667, 0.1667, 0.3452], ["N", 0.8333, 0.5, 0.3452], ["N", 0.0, 0.8333, 0.3452], ["N", 1.0, 0.3333, 0.3452], ["H", 0.3333, 1.0, 0.3245], ["H", 0.1667, 0.1667, 0.3245], ["H", 0.3333, 0.5, 0.3245], ["H", 0.5, 0.8333, 0.3245], ["H", 0.6667, 0.6667, 0.3245], ["H", 0.6667, 0.1667, 0.3245], ["H", 0.8333, 0.5, 0.3245], ["H", 0.0, 0.8333, 0.3245], ["H", 1.0, 0.3333, 0.3245], ["Ga", 0.0033, 0.503, 0.999], ["Ga", 0.1692, 0.8331, 0.9979], ["Ga", 0.0017, 0.0011, 0.0011], ["Ga", 0.1679, 0.3327, 0.0026], ["Ga", 0.3358, 0.6703, 0.0011], ["Ga", 0.3397, 0.168, 0.0013], ["Ga", 0.4985, 0.5024, 0.0008], ["Ga", 0.6775, 0.8398, 0.9993], ["Ga", 0.503, 0.0019, 0.0017], ["Ga", 0.6685, 0.3344, 0.0007], ["Ga", 0.8364, 0.6677, 0.9998], ["Ga", 0.8369, 0.1706, 0.0006], ["N", 0.1688, 0.6685, 0.0131], ["N", 0.3329, 0.9984, 0.0132], ["N", 0.171, 0.1666, 0.0133], ["N", 0.3329, 0.5017, 0.014], ["N", 0.5069, 0.8353, 0.0125], ["N", 0.5016, 0.3369, 0.0136], ["N", 0.6693, 0.669, 0.0121], ["N", 0.8381, 0.0042, 0.0139], ["N", 0.6701, 0.1688, 0.0137], ["N", 0.8357, 0.5005, 0.0129], ["N", 0.0029, 0.835, 0.0124], ["N", 0.0035, 0.3378, 0.0132], ["Ga", 0.1665, 0.6669, 0.0524], ["Ga", 0.3323, 0.9989, 0.0527], ["Ga", 0.1672, 0.1662, 0.0531], ["Ga", 0.3336, 0.5006, 0.0532], ["Ga", 0.5014, 0.8335, 0.0525], ["Ga", 0.5003, 0.3339, 0.0529], ["Ga", 0.6675, 0.6674, 0.0522], ["Ga", 0.8337, 0.0004, 0.053], ["Ga", 0.6674, 0.1672, 0.053], ["Ga", 0.8339, 0.5001, 0.0524], ["Ga", 0.0009, 0.8334, 0.0522], ["Ga", 0.0001, 0.3345, 0.0528], ["N", 0.0, 0.5, 0.0656], ["N", 0.1667, 0.8333, 0.0656], ["N", 0.0, 0.0, 0.0656], ["N", 0.1667, 0.3333, 0.0656], ["N", 0.3333, 0.6667, 0.0656], ["N", 0.3333, 0.1667, 0.0656], ["N", 0.5, 0.5, 0.0656], ["N", 0.6667, 0.8333, 0.0656], ["N", 0.5, 0.0, 0.0656], ["N", 0.6667, 0.3333, 0.0656], ["N", 0.8333, 0.6667, 0.0656], ["N", 0.8333, 0.1667, 0.0656], ["Ga", 0.0, 0.5, 0.1053], ["Ga", 0.1667, 0.8333, 0.1053], ["Ga", 0.0, 0.0, 0.1053], ["Ga", 0.1667, 0.3333, 0.1053], ["Ga", 0.3333, 0.6667, 0.1053], ["Ga", 0.3333, 0.1667, 0.1053], ["Ga", 0.5, 0.5, 0.1053], ["Ga", 0.6667, 0.8333, 0.1053], ["Ga", 0.5, 0.0, 0.1053], ["Ga", 0.6667, 0.3333, 0.1053], ["Ga", 0.8333, 0.6667, 0.1053], ["Ga", 0.8333, 0.1667, 0.1053], ["N", 0.1667, 0.6667, 0.1183], ["N", 0.3333, 1.0, 0.1183], ["N", 0.1667, 0.1667, 0.1183], ["N", 0.3333, 0.5, 0.1183], ["N", 0.5, 0.8333, 0.1183], ["N", 0.5, 0.3333, 0.1183], ["N", 0.6667, 0.6667, 0.1183], ["N", 0.8333, 1.0, 0.1183], ["N", 0.6667, 0.1667, 0.1183], ["N", 0.8333, 0.5, 0.1183], ["N", 0.0, 0.8333, 0.1183], ["N", 1.0, 0.3333, 0.1183], ["Ga", 0.1667, 0.6667, 0.1579], ["Ga", 0.3333, 1.0, 0.1579], ["Ga", 0.1667, 0.1667, 0.1579], ["Ga", 0.3333, 0.5, 0.1579], ["Ga", 0.5, 0.8333, 0.1579], ["Ga", 0.5, 0.3333, 0.1579], ["Ga", 0.6667, 0.6667, 0.1579], ["Ga", 0.8333, 1.0, 0.1579], ["Ga", 0.6667, 0.1667, 0.1579], ["Ga", 0.8333, 0.5, 0.1579], ["Ga", 0.0, 0.8333, 0.1579], ["Ga", 1.0, 0.3333, 0.1579], ["N", 0.0, 0.5, 0.1709], ["N", 0.1667, 0.8333, 0.1709], ["N", 0.0, 0.0, 0.1709], ["N", 0.1667, 0.3333, 0.1709], ["N", 0.3333, 0.6667, 0.1709], ["N", 0.3333, 0.1667, 0.1709], ["N", 0.5, 0.5, 0.1709], ["N", 0.6667, 0.8333, 0.1709], ["N", 0.5, 0.0, 0.1709], ["N", 0.6667, 0.3333, 0.1709], ["N", 0.8333, 0.6667, 0.1709], ["N", 0.8333, 0.1667, 0.1709], ["Ga", 0.0, 0.5, 0.2106], ["Ga", 0.1667, 0.8333, 0.2106], ["Ga", 0.0, 0.0, 0.2106], ["Ga", 0.1667, 0.3333, 0.2106], ["Ga", 0.3333, 0.6667, 0.2106], ["Ga", 0.3333, 0.1667, 0.2106], ["Ga", 0.5, 0.5, 0.2106], ["Ga", 0.6667, 0.8333, 0.2106], ["Ga", 0.5, 0.0, 0.2106], ["Ga", 0.6667, 0.3333, 0.2106], ["Ga", 0.8333, 0.6667, 0.2106], ["Ga", 0.8333, 0.1667, 0.2106], ["N", 0.1667, 0.6667, 0.2236], ["N", 0.3333, 1.0, 0.2236], ["N", 0.1667, 0.1667, 0.2236], ["N", 0.3333, 0.5, 0.2236], ["N", 0.5, 0.8333, 0.2236], ["N", 0.5, 0.3333, 0.2236], ["N", 0.6667, 0.6667, 0.2236], ["N", 0.8333, 1.0, 0.2236], ["N", 0.6667, 0.1667, 0.2236], ["N", 0.8333, 0.5, 0.2236], ["N", 0.0, 0.8333, 0.2236], ["N", 1.0, 0.3333, 0.2236], ["H", 0.3333, 1.0, 0.2442], ["H", 0.1667, 0.1667, 0.2442], ["H", 0.3333, 0.5, 0.2442], ["H", 0.5, 0.8333, 0.2442], ["H", 0.6667, 0.6667, 0.2442], ["H", 0.6667, 0.1667, 0.2442], ["H", 0.8333, 0.5, 0.2442], ["H", 0.0, 0.8333, 0.2442], ["H", 1.0, 0.3333, 0.2442], ["O", 0.2411, 0.1507, 0.7601], ["O", 0.3373, 0.2912, 0.6532], ["Al", 0.3154, 0.8367, 0.6168], ["O", 0.5892, 0.1107, 0.7807], ["Al", 0.3232, 0.4988, 0.9513], ["Al", 0.8648, 0.4231, 0.8337], ["Ca", 0.5293, 0.8568, 0.9423], ["O", 0.8607, 0.1761, 0.964], ["O", 0.3704, 0.8602, 0.7251], ["O", 0.8411, 0.1206, 0.6087], ["Ca", 0.4098, 0.3687, 0.7387], ["Ca", 0.4011, 0.5318, 0.8849], ["O", 0.8392, 0.7724, 0.7259], ["Al", 0.4015, 0.8204, 0.8659], ["Ca", 0.3005, 0.5861, 0.6406], ["O", 0.0321, 0.4674, 0.8222], ["Al", 0.2593, 0.0028, 0.8436], ["Ca", 0.6454, 0.4994, 0.9421], ["O", 0.3211, 0.043, 0.809], ["Al", 0.5047, 0.1573, 0.9501], ["O", 0.5049, 0.3141, 0.7803], ["Ca", 0.9565, 0.8076, 0.6832], ["Ca", 0.4975, 0.1913, 0.6293], ["O", 0.2784, 0.278, 0.8131], ["Ca", 0.0531, 0.1203, 0.8807], ["Ca", 0.6677, 0.4284, 0.8726], ["O", 0.8573, 0.0815, 0.9137], ["O", 0.6813, 0.8467, 0.6103], ["O", 0.0124, 0.6579, 0.9136], ["Al", 0.4196, 0.6261, 0.768], ["Al", 0.3167, 0.3173, 0.6186], ["O", 0.3383, 0.1611, 0.9621], ["Ca", 0.973, 0.3052, 0.6354], ["O", 0.8062, 0.8187, 0.654], ["O", 0.7166, 0.8778, 0.9619], ["Ca", 0.5504, 0.8059, 0.8171], ["O", 0.8361, 0.2709, 0.7063], ["Ca", 0.2307, 0.7, 0.9257], ["Al", 0.183, 0.1647, 0.9513], ["O", 0.4768, 0.508, 0.9635], ["Ca", 0.5725, 0.1408, 0.8277], ["O", 0.1754, 0.3419, 0.6098], ["Al", 0.5222, 0.8536, 0.7218], ["O", 0.6701, 0.3518, 0.604], ["Ca", 0.6356, 0.5138, 0.8088], ["O", 0.7345, 0.366, 0.8074], ["O", 0.4781, 0.5818, 0.6626], ["O", 0.2447, 0.4976, 0.9205], ["O", 0.8327, 0.4388, 0.6499], ["O", 0.8491, 0.6469, 0.6058], ["O", 0.0425, 0.4832, 0.7423], ["O", 0.8717, 0.2266, 0.7649], ["O", 0.0138, 0.0357, 0.9632], ["O", 0.5997, 0.8752, 0.6901], ["O", 0.7366, 0.9571, 0.7938], ["Ca", 0.5835, 0.9542, 0.6479], ["Ca", 0.0822, 0.9578, 0.7376], ["Al", 0.3587, 0.3054, 0.8444], ["O", 0.1895, 0.3277, 0.9641], ["Ca", 0.646, 0.646, 0.6283], ["O", 0.3202, 0.1746, 0.6045], ["Ca", 0.0319, 0.7424, 0.8699], ["O", 0.7601, 0.2854, 0.8586], ["Al", 0.8766, 0.3364, 0.7384], ["O", 0.8434, 0.6576, 0.9626], ["O", 0.2666, 0.8581, 0.8581], ["O", 0.1012, 0.9722, 0.8582], ["O", 0.4973, 0.689, 0.7352], ["O", 0.5513, 0.4361, 0.6996], ["Al", 0.4142, 0.4197, 0.6788], ["O", 0.1498, 0.8013, 0.9613], ["O", 0.2776, 0.3781, 0.7026], ["Ca", 0.8174, 0.0671, 0.701], ["O", 0.9268, 0.0987, 0.6571], ["O", 0.1671, 0.839, 0.6031], ["O", 0.5659, 0.6461, 0.7875], ["O", 0.5484, 0.1253, 0.6675], ["Al", 0.8548, 0.9713, 0.6291], ["Ca", 0.6446, 0.6951, 0.6948], ["Ca", 0.2309, 0.4657, 0.8262], ["O", 0.9341, 0.5974, 0.696], ["Ca", 0.3782, 0.2144, 0.9003], ["O", 0.4949, 0.0088, 0.9647], ["O", 0.2846, 0.4555, 0.765], ["O", 0.5563, 0.9617, 0.852], ["Ca", 0.0073, 0.3445, 0.9354], ["O", 0.0973, 0.7751, 0.7644], ["O", 0.6343, 0.3152, 0.9642], ["Al", 0.9912, 0.5714, 0.6652], ["O", 0.0069, 0.1029, 0.7233], ["O", 0.3586, 0.7248, 0.7861], ["Ca", 0.088, 0.2475, 0.7573], ["Ca", 0.9151, 0.6213, 0.7381], ["Ca", 0.7292, 0.8156, 0.759], ["O", 0.1755, 0.162, 0.9171], ["Ca", 0.3415, 0.9505, 0.6859], ["O", 0.8536, 0.5678, 0.8474], ["Al", 0.6524, 0.2921, 0.7761], ["Ca", 0.1305, 0.1592, 0.6834], ["Ca", 0.6697, 0.1005, 0.8885], ["O", 0.164, 0.983, 0.6954], ["O", 0.464, 0.4725, 0.6061], ["O", 0.0312, 0.7303, 0.6484], ["Ca", 0.114, 0.5947, 0.7817], ["O", 0.5186, 0.4611, 0.8462], ["O", 0.4316, 0.8141, 0.9015], ["O", 0.6678, 0.9715, 0.7412], ["O", 0.3467, 0.8183, 0.6506], ["Al", 0.0063, 0.7998, 0.6188], ["O", 0.9799, 0.9436, 0.6089], ["O", 0.3223, 0.6946, 0.6029], ["Ca", 0.1991, 0.5321, 0.7096], ["O", 0.3462, 0.6624, 0.9635], ["O", 0.2421, 0.3261, 0.8654], ["O", 0.3985, 0.1741, 0.8558], ["Al", 0.9907, 0.6624, 0.9487], ["O", 0.9786, 0.4745, 0.6044], ["O", 0.003, 0.5126, 0.9612], ["O", 0.3789, 0.664, 0.851], ["O", 0.5322, 0.4455, 0.9043], ["O", 0.7504, 0.3865, 0.7483], ["O", 0.1097, 0.5084, 0.6663], ["Al", 0.3287, 0.1885, 0.7906], ["Ca", 0.6964, 0.3393, 0.6886], ["Al", 0.8598, 0.0322, 0.948], ["O", 0.5323, 0.1571, 0.9156], ["Al", 0.7205, 0.0683, 0.7714], ["O", 0.4703, 0.9933, 0.6069], ["Ca", 0.334, 0.9086, 0.7684], ["Al", 0.8321, 0.4785, 0.6158]]}, "structure_after_r2scan": {"lattice_angstrom": [[9.567, 5.524, 0.0], [-9.567, 5.524, 0.0], [0.0, 0.0, 49.333]], "sites_fractional": [["Ga", 0.0005, 0.4966, 0.5675], ["Ga", 0.1645, 0.8329, 0.5671], ["Ga", 0.0008, 0.9974, 0.5684], ["Ga", 0.1646, 0.3326, 0.5704], ["Ga", 0.3313, 0.6669, 0.5692], ["Ga", 0.3306, 0.164, 0.567], ["Ga", 0.4954, 0.4956, 0.5683], ["Ga", 0.669, 0.839, 0.572], ["Ga", 0.4982, 0.9996, 0.5699], ["Ga", 0.6642, 0.332, 0.5669], ["Ga", 0.8339, 0.6632, 0.5668], ["Ga", 0.8348, 0.16, 0.5709], ["N", 0.1648, 0.6656, 0.5551], ["N", 0.3331, 0.9986, 0.555], ["N", 0.1635, 0.1665, 0.5556], ["N", 0.3299, 0.4998, 0.5561], ["N", 0.502, 0.8341, 0.5569], ["N", 0.4985, 0.3322, 0.5543], ["N", 0.6654, 0.6673, 0.5578], ["N", 0.8333, 0.9957, 0.5557], ["N", 0.6679, 0.1636, 0.557], ["N", 0.8331, 0.4979, 0.5544], ["N", 0.9983, 0.8307, 0.5547], ["N", 0.9989, 0.3282, 0.5561], ["Ga", 0.1666, 0.6664, 0.516], ["Ga", 0.334, 0.0001, 0.5159], ["Ga", 0.1658, 0.1671, 0.5163], ["Ga", 0.3321, 0.4998, 0.5166], ["Ga", 0.5009, 0.8337, 0.5171], ["Ga", 0.4999, 0.3335, 0.5156], ["Ga", 0.6662, 0.6676, 0.517], ["Ga", 0.8329, 0.9992, 0.5166], ["Ga", 0.6672, 0.1655, 0.5169], ["Ga", 0.8336, 0.4998, 0.5155], ["Ga", 0.0001, 0.8335, 0.5156], ["Ga", 0.9999, 0.3317, 0.5166], ["N", 0.0, 0.5, 0.5031], ["N", 0.1667, 0.8333, 0.5031], ["N", 0.0, 0.0, 0.5031], ["N", 0.1667, 0.3333, 0.5031], ["N", 0.3333, 0.6667, 0.5031], ["N", 0.3333, 0.1667, 0.5031], ["N", 0.5, 0.5, 0.5031], ["N", 0.6667, 0.8333, 0.5031], ["N", 0.5, 0.0, 0.5031], ["N", 0.6667, 0.3333, 0.5031], ["N", 0.8333, 0.6667, 0.5031], ["N", 0.8333, 0.1667, 0.5031], ["Ga", 0.0, 0.5, 0.4634], ["Ga", 0.1667, 0.8333, 0.4634], ["Ga", 0.0, 0.0, 0.4634], ["Ga", 0.1667, 0.3333, 0.4634], ["Ga", 0.3333, 0.6667, 0.4634], ["Ga", 0.3333, 0.1667, 0.4634], ["Ga", 0.5, 0.5, 0.4634], ["Ga", 0.6667, 0.8333, 0.4634], ["Ga", 0.5, 0.0, 0.4634], ["Ga", 0.6667, 0.3333, 0.4634], ["Ga", 0.8333, 0.6667, 0.4634], ["Ga", 0.8333, 0.1667, 0.4634], ["N", 0.1667, 0.6667, 0.4505], ["N", 0.3333, 1.0, 0.4505], ["N", 0.1667, 0.1667, 0.4505], ["N", 0.3333, 0.5, 0.4505], ["N", 0.5, 0.8333, 0.4505], ["N", 0.5, 0.3333, 0.4505], ["N", 0.6667, 0.6667, 0.4505], ["N", 0.8333, 1.0, 0.4505], ["N", 0.6667, 0.1667, 0.4505], ["N", 0.8333, 0.5, 0.4505], ["N", 0.0, 0.8333, 0.4505], ["N", 1.0, 0.3333, 0.4505], ["Ga", 0.1667, 0.6667, 0.4108], ["Ga", 0.3333, 1.0, 0.4108], ["Ga", 0.1667, 0.1667, 0.4108], ["Ga", 0.3333, 0.5, 0.4108], ["Ga", 0.5, 0.8333, 0.4108], ["Ga", 0.5, 0.3333, 0.4108], ["Ga", 0.6667, 0.6667, 0.4108], ["Ga", 0.8333, 1.0, 0.4108], ["Ga", 0.6667, 0.1667, 0.4108], ["Ga", 0.8333, 0.5, 0.4108], ["Ga", 0.0, 0.8333, 0.4108], ["Ga", 1.0, 0.3333, 0.4108], ["N", 0.0, 0.5, 0.3978], ["N", 0.1667, 0.8333, 0.3978], ["N", 0.0, 0.0, 0.3978], ["N", 0.1667, 0.3333, 0.3978], ["N", 0.3333, 0.6667, 0.3978], ["N", 0.3333, 0.1667, 0.3978], ["N", 0.5, 0.5, 0.3978], ["N", 0.6667, 0.8333, 0.3978], ["N", 0.5, 0.0, 0.3978], ["N", 0.6667, 0.3333, 0.3978], ["N", 0.8333, 0.6667, 0.3978], ["N", 0.8333, 0.1667, 0.3978], ["Ga", 0.0, 0.5, 0.3582], ["Ga", 0.1667, 0.8333, 0.3582], ["Ga", 0.0, 0.0, 0.3582], ["Ga", 0.1667, 0.3333, 0.3582], ["Ga", 0.3333, 0.6667, 0.3582], ["Ga", 0.3333, 0.1667, 0.3582], ["Ga", 0.5, 0.5, 0.3582], ["Ga", 0.6667, 0.8333, 0.3582], ["Ga", 0.5, 0.0, 0.3582], ["Ga", 0.6667, 0.3333, 0.3582], ["Ga", 0.8333, 0.6667, 0.3582], ["Ga", 0.8333, 0.1667, 0.3582], ["N", 0.1667, 0.6667, 0.3452], ["N", 0.3333, 1.0, 0.3452], ["N", 0.1667, 0.1667, 0.3452], ["N", 0.3333, 0.5, 0.3452], ["N", 0.5, 0.8333, 0.3452], ["N", 0.5, 0.3333, 0.3452], ["N", 0.6667, 0.6667, 0.3452], ["N", 0.8333, 1.0, 0.3452], ["N", 0.6667, 0.1667, 0.3452], ["N", 0.8333, 0.5, 0.3452], ["N", 0.0, 0.8333, 0.3452], ["N", 1.0, 0.3333, 0.3452], ["H", 0.3333, 1.0, 0.3245], ["H", 0.1667, 0.1667, 0.3245], ["H", 0.3333, 0.5, 0.3245], ["H", 0.5, 0.8333, 0.3245], ["H", 0.6667, 0.6667, 0.3245], ["H", 0.6667, 0.1667, 0.3245], ["H", 0.8333, 0.5, 0.3245], ["H", 0.0, 0.8333, 0.3245], ["H", 1.0, 0.3333, 0.3245], ["Ga", 0.0016, 0.503, 0.999], ["Ga", 0.1665, 0.8326, 0.9978], ["Ga", 0.9989, 0.0003, 0.0012], ["Ga", 0.1668, 0.3337, 0.0028], ["Ga", 0.3346, 0.671, 0.001], ["Ga", 0.3372, 0.168, 0.0008], ["Ga", 0.4971, 0.5026, 0.0006], ["Ga", 0.6751, 0.8393, 0.9993], ["Ga", 0.5013, 0.0024, 0.0012], ["Ga", 0.6667, 0.3344, 0.0003], ["Ga", 0.8335, 0.667, 0.9997], ["Ga", 0.8357, 0.1705, 0.0004], ["N", 0.1675, 0.6688, 0.013], ["N", 0.3313, 0.999, 0.0128], ["N", 0.1691, 0.1665, 0.0132], ["N", 0.3322, 0.5026, 0.014], ["N", 0.5053, 0.8363, 0.0125], ["N", 0.4995, 0.3365, 0.0133], ["N", 0.6675, 0.6689, 0.0122], ["N", 0.8363, 0.0041, 0.014], ["N", 0.6688, 0.1691, 0.0134], ["N", 0.8338, 0.5002, 0.0128], ["N", 0.0006, 0.8345, 0.0124], ["N", 0.002, 0.3378, 0.0132], ["Ga", 0.1664, 0.667, 0.0524], ["Ga", 0.3321, 0.999, 0.0525], ["Ga", 0.1671, 0.1662, 0.053], ["Ga", 0.3336, 0.5008, 0.0532], ["Ga", 0.5012, 0.8338, 0.0525], ["Ga", 0.5001, 0.3339, 0.0528], ["Ga", 0.6672, 0.6673, 0.0523], ["Ga", 0.8335, 0.0005, 0.053], ["Ga", 0.6672, 0.1673, 0.0527], ["Ga", 0.8336, 0.4999, 0.0524], ["Ga", 0.0004, 0.8332, 0.0522], ["Ga", 0.9998, 0.3345, 0.0528], ["N", 0.0, 0.5, 0.0656], ["N", 0.1667, 0.8333, 0.0656], ["N", 0.0, 0.0, 0.0656], ["N", 0.1667, 0.3333, 0.0656], ["N", 0.3333, 0.6667, 0.0656], ["N", 0.3333, 0.1667, 0.0656], ["N", 0.5, 0.5, 0.0656], ["N", 0.6667, 0.8333, 0.0656], ["N", 0.5, 0.0, 0.0656], ["N", 0.6667, 0.3333, 0.0656], ["N", 0.8333, 0.6667, 0.0656], ["N", 0.8333, 0.1667, 0.0656], ["Ga", 0.0, 0.5, 0.1053], ["Ga", 0.1667, 0.8333, 0.1053], ["Ga", 0.0, 0.0, 0.1053], ["Ga", 0.1667, 0.3333, 0.1053], ["Ga", 0.3333, 0.6667, 0.1053], ["Ga", 0.3333, 0.1667, 0.1053], ["Ga", 0.5, 0.5, 0.1053], ["Ga", 0.6667, 0.8333, 0.1053], ["Ga", 0.5, 0.0, 0.1053], ["Ga", 0.6667, 0.3333, 0.1053], ["Ga", 0.8333, 0.6667, 0.1053], ["Ga", 0.8333, 0.1667, 0.1053], ["N", 0.1667, 0.6667, 0.1183], ["N", 0.3333, 1.0, 0.1183], ["N", 0.1667, 0.1667, 0.1183], ["N", 0.3333, 0.5, 0.1183], ["N", 0.5, 0.8333, 0.1183], ["N", 0.5, 0.3333, 0.1183], ["N", 0.6667, 0.6667, 0.1183], ["N", 0.8333, 1.0, 0.1183], ["N", 0.6667, 0.1667, 0.1183], ["N", 0.8333, 0.5, 0.1183], ["N", 0.0, 0.8333, 0.1183], ["N", 1.0, 0.3333, 0.1183], ["Ga", 0.1667, 0.6667, 0.1579], ["Ga", 0.3333, 1.0, 0.1579], ["Ga", 0.1667, 0.1667, 0.1579], ["Ga", 0.3333, 0.5, 0.1579], ["Ga", 0.5, 0.8333, 0.1579], ["Ga", 0.5, 0.3333, 0.1579], ["Ga", 0.6667, 0.6667, 0.1579], ["Ga", 0.8333, 1.0, 0.1579], ["Ga", 0.6667, 0.1667, 0.1579], ["Ga", 0.8333, 0.5, 0.1579], ["Ga", 0.0, 0.8333, 0.1579], ["Ga", 1.0, 0.3333, 0.1579], ["N", 0.0, 0.5, 0.1709], ["N", 0.1667, 0.8333, 0.1709], ["N", 0.0, 0.0, 0.1709], ["N", 0.1667, 0.3333, 0.1709], ["N", 0.3333, 0.6667, 0.1709], ["N", 0.3333, 0.1667, 0.1709], ["N", 0.5, 0.5, 0.1709], ["N", 0.6667, 0.8333, 0.1709], ["N", 0.5, 0.0, 0.1709], ["N", 0.6667, 0.3333, 0.1709], ["N", 0.8333, 0.6667, 0.1709], ["N", 0.8333, 0.1667, 0.1709], ["Ga", 0.0, 0.5, 0.2106], ["Ga", 0.1667, 0.8333, 0.2106], ["Ga", 0.0, 0.0, 0.2106], ["Ga", 0.1667, 0.3333, 0.2106], ["Ga", 0.3333, 0.6667, 0.2106], ["Ga", 0.3333, 0.1667, 0.2106], ["Ga", 0.5, 0.5, 0.2106], ["Ga", 0.6667, 0.8333, 0.2106], ["Ga", 0.5, 0.0, 0.2106], ["Ga", 0.6667, 0.3333, 0.2106], ["Ga", 0.8333, 0.6667, 0.2106], ["Ga", 0.8333, 0.1667, 0.2106], ["N", 0.1667, 0.6667, 0.2236], ["N", 0.3333, 1.0, 0.2236], ["N", 0.1667, 0.1667, 0.2236], ["N", 0.3333, 0.5, 0.2236], ["N", 0.5, 0.8333, 0.2236], ["N", 0.5, 0.3333, 0.2236], ["N", 0.6667, 0.6667, 0.2236], ["N", 0.8333, 1.0, 0.2236], ["N", 0.6667, 0.1667, 0.2236], ["N", 0.8333, 0.5, 0.2236], ["N", 0.0, 0.8333, 0.2236], ["N", 1.0, 0.3333, 0.2236], ["H", 0.3333, 1.0, 0.2442], ["H", 0.1667, 0.1667, 0.2442], ["H", 0.3333, 0.5, 0.2442], ["H", 0.5, 0.8333, 0.2442], ["H", 0.6667, 0.6667, 0.2442], ["H", 0.6667, 0.1667, 0.2442], ["H", 0.8333, 0.5, 0.2442], ["H", 0.0, 0.8333, 0.2442], ["H", 1.0, 0.3333, 0.2442], ["O", 0.2224, 0.1379, 0.7617], ["O", 0.355, 0.2938, 0.6513], ["Al", 0.3102, 0.8386, 0.6182], ["O", 0.5736, 0.1091, 0.7813], ["Al", 0.3215, 0.5009, 0.9513], ["Al", 0.8381, 0.4235, 0.8349], ["Ca", 0.5281, 0.8588, 0.9417], ["O", 0.8593, 0.1758, 0.9637], ["O", 0.394, 0.9058, 0.7261], ["O", 0.8506, 0.1283, 0.6069], ["Ca", 0.3723, 0.3411, 0.7351], ["Ca", 0.3841, 0.5281, 0.8846], ["O", 0.8341, 0.786, 0.7259], ["Al", 0.385, 0.8216, 0.8668], ["Ca", 0.3116, 0.6072, 0.6469], ["O", 0.0095, 0.4784, 0.825], ["Al", 0.2386, 0.0, 0.8452], ["Ca", 0.6392, 0.4967, 0.9409], ["O", 0.304, 0.0404, 0.811], ["Al", 0.4979, 0.1571, 0.9498], ["O", 0.4821, 0.3087, 0.7815], ["Ca", 0.9556, 0.8022, 0.683], ["Ca", 0.501, 0.1966, 0.6299], ["O", 0.2464, 0.2699, 0.8127], ["Ca", 0.0275, 0.1108, 0.8813], ["Ca", 0.6309, 0.4148, 0.8715], ["O", 0.838, 0.0679, 0.9136], ["O", 0.6879, 0.8555, 0.6103], ["O", 0.0039, 0.6538, 0.9138], ["Al", 0.3986, 0.6199, 0.766], ["Al", 0.3278, 0.3256, 0.6173], ["O", 0.3308, 0.1604, 0.9613], ["Ca", 0.9822, 0.3117, 0.6331], ["O", 0.8647, 0.8306, 0.6451], ["O", 0.7115, 0.8758, 0.9622], ["Ca", 0.5201, 0.7957, 0.8166], ["O", 0.8563, 0.2881, 0.7102], ["Ca", 0.2244, 0.7015, 0.9262], ["Al", 0.1746, 0.1661, 0.9516], ["O", 0.4744, 0.5078, 0.9633], ["Ca", 0.5509, 0.1358, 0.8278], ["O", 0.1799, 0.3391, 0.6089], ["Al", 0.5294, 0.8729, 0.7223], ["O", 0.6715, 0.3535, 0.6037], ["Ca", 0.6064, 0.5089, 0.8089], ["O", 0.7122, 0.3673, 0.8081], ["O", 0.5003, 0.59, 0.6619], ["O", 0.2398, 0.5001, 0.921], ["O", 0.8274, 0.4404, 0.6502], ["O", 0.8519, 0.649, 0.6054], ["O", 0.0229, 0.4915, 0.7476], ["O", 0.8629, 0.227, 0.7696], ["O", 0.0079, 0.0338, 0.9633], ["O", 0.6081, 0.8817, 0.6908], ["O", 0.7125, 0.9504, 0.7957], ["Ca", 0.5931, 0.9687, 0.6485], ["Ca", 0.0683, 0.967, 0.7362], ["Al", 0.3244, 0.2998, 0.8446], ["O", 0.1868, 0.3302, 0.9644], ["Ca", 0.6556, 0.6547, 0.6275], ["O", 0.3304, 0.1825, 0.6033], ["Ca", 0.0098, 0.7346, 0.8705], ["O", 0.7333, 0.2811, 0.8586], ["Al", 0.8646, 0.3379, 0.7438], ["O", 0.8356, 0.653, 0.9625], ["O", 0.2486, 0.8577, 0.8598], ["O", 0.0788, 0.9662, 0.8592], ["O", 0.4983, 0.7079, 0.7364], ["O", 0.5475, 0.4324, 0.7009], ["Al", 0.4259, 0.423, 0.6766], ["O", 0.1427, 0.8003, 0.9612], ["O", 0.2785, 0.3816, 0.6962], ["Ca", 0.8252, 0.0781, 0.7024], ["O", 0.9151, 0.0945, 0.6566], ["O", 0.161, 0.8423, 0.6049], ["O", 0.5412, 0.6407, 0.7875], ["O", 0.5563, 0.1344, 0.6686], ["Al", 0.8664, 0.9838, 0.6257], ["Ca", 0.6252, 0.6856, 0.7003], ["Ca", 0.1993, 0.4671, 0.83], ["O", 0.9215, 0.5893, 0.6964], ["Ca", 0.3574, 0.2068, 0.9018], ["O", 0.4914, 0.0097, 0.9641], ["O", 0.2743, 0.4483, 0.7586], ["O", 0.5368, 0.9586, 0.8517], ["Ca", 0.0072, 0.345, 0.9355], ["O", 0.0846, 0.788, 0.7635], ["O", 0.6284, 0.3144, 0.9638], ["Al", 0.9874, 0.5682, 0.6657], ["O", 0.0362, 0.1581, 0.7227], ["O", 0.3343, 0.7148, 0.7852], ["Ca", 0.0798, 0.2429, 0.7653], ["Ca", 0.9045, 0.6224, 0.7385], ["Ca", 0.7134, 0.8135, 0.7613], ["O", 0.1569, 0.1666, 0.9177], ["Ca", 0.3445, 0.9642, 0.6862], ["O", 0.8215, 0.5643, 0.849], ["Al", 0.63, 0.2896, 0.777], ["Ca", 0.134, 0.1623, 0.6787], ["Ca", 0.6535, 0.0964, 0.8882], ["O", 0.157, 0.9884, 0.6949], ["O", 0.474, 0.4814, 0.6054], ["O", 0.0383, 0.7274, 0.6492], ["Ca", 0.0953, 0.6137, 0.7847], ["O", 0.4836, 0.4569, 0.8461], ["O", 0.4239, 0.8209, 0.9019], ["O", 0.6799, 0.9854, 0.7418], ["O", 0.353, 0.8309, 0.6521], ["Al", 0.9934, 0.8081, 0.6224], ["O", 0.9923, 0.9615, 0.6053], ["O", 0.3177, 0.6927, 0.6054], ["Ca", 0.1106, 0.4286, 0.7099], ["O", 0.3455, 0.6646, 0.9635], ["O", 0.2084, 0.3236, 0.8652], ["O", 0.3715, 0.1751, 0.8569], ["Al", 0.9838, 0.659, 0.9489], ["O", 0.9744, 0.4711, 0.604], ["O", 0.0004, 0.5117, 0.9613], ["O", 0.3554, 0.6628, 0.8522], ["O", 0.51, 0.44, 0.9048], ["O", 0.7296, 0.3792, 0.7491], ["O", 0.0991, 0.4972, 0.6666], ["Al", 0.3091, 0.1827, 0.7919], ["Ca", 0.7019, 0.3447, 0.6905], ["Al", 0.8533, 0.0291, 0.948], ["O", 0.5219, 0.16, 0.9151], ["Al", 0.708, 0.0686, 0.7734], ["O", 0.4679, 0.9933, 0.6073], ["Ca", 0.3217, 0.9163, 0.7672], ["Al", 0.8325, 0.4813, 0.616]]}, "definitions": "The barrier for holes is the channel's valence edge less the insulator's, and that for electrons is the insulator's conduction edge less the channel's. By our own rule, the glass's valence edge passes over one filled level for every 20 anions, which in oxides usually puts it 0.2 to 0.7 eV under the highest, and with nitrogen can put it further. Its conduction edge passes over up to as many empty levels that are spread over fewer than ten atoms.", "run_times": ["r²SCAN and HSE06 on the channel's crystal (4 atoms): 11 s on 16 vCPUs (Intel Xeon).", "melt, quench and vibrations of the glass with PET-MAD, 6 runs (121 atoms): 2,445 to 3,901 s each on 4 vCPUs (AMD EPYC).", "r²SCAN relaxation of the glass in the DFT code, 6 runs (121 atoms): 90 to 848 s each on 16 vCPUs (AMD EPYC).", "levels of the glass in the DFT code, once with HSE06 and twice with dielectric-dependent PBE0, 6 runs (121 atoms): 281 to 535 s each on 16 vCPUs (AMD EPYC, Intel Xeon).", "melt and quench of the insulator on the channel with PET-MAD, 10 runs (298 atoms): 1,036 to 2,084 s each on 16 vCPUs (AMD EPYC, Intel Xeon).", "r²SCAN relaxation of the stack in the DFT code, 10 runs (388 atoms): 437 to 1,023 s each on 16 vCPUs (Intel Xeon)."]}